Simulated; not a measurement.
{"formula": "Mg4CdSe5", "space_group": "P3m1", "property": "Seebeck coefficient against doping and temperature", "of": {"carriers": "holes"}, "method": {"name": "Boltzmann equation at a constant relaxation time, on HSE06's bands with spin–orbit coupling, as our own script fitted them to its levels and r²SCAN's", "program": "The DFT code and BoltzTraP2 26.3.1", "known_error": "In our only tests with gaps over 1 eV in r²SCAN, on three oxides and TiCoSb, whose gaps reach 2.2 eV, it fell short of all 14 measured coefficients, typically by a third. Our checks add no k-points between the lines that a note describes, so a value can occasionally be off by several times what they show, above all where many bands cross near an edge, as in a supercell."}, "notes": ["Each mass is that of one parabolic band with as many holes and the same conductivity or Seebeck coefficient.", "While one sign of carrier conducts, the coefficient depends on how the relaxation time changes with energy, and not on its length. The second set of values has scattering in proportion to the density of states, which in doped crystals missed measurements by more, nearly always falling short, and sometimes had the wrong sign.", "Doping only moves the Fermi level in the static crystal's bands, which is crude at 10²¹ per cm³. Phonon drag and polarons are left out, and whether the crystal can be so doped or so heated isn't calculated.", "The remaining notes are on the crystal's structure and ground state.", "The gap in r²SCAN+rVV10 is typically 20 to 30% too narrow, by our tests."], "caution": "Some of these results are doubtful; see the notes after them.", "structure": {"cell": {"a": 4.232, "c": 34.205}, "sites": [["Mg", "1a", 0, 0, 0], ["Mg", "1a", 0, 0, 0.1974], ["Mg", "1a", 0, 0, 0.395], ["Mg", "1a", 0, 0, 0.5926], ["Mg", "1a", 0, 0, 0.7964], ["Mg", "1b", "1/3", "2/3", 0.0986], ["Mg", "1b", "1/3", "2/3", 0.2962], ["Mg", "1b", "1/3", "2/3", 0.4938], ["Cd", "1b", "1/3", "2/3", 0.6932], ["Cd", "1b", "1/3", "2/3", 0.8968], ["Se", "1a", 0, 0, 0.1222], ["Se", "1a", 0, 0, 0.3198], ["Se", "1a", 0, 0, 0.5174], ["Se", "1a", 0, 0, 0.7212], ["Se", "1a", 0, 0, 0.9248], ["Se", "1b", "1/3", "2/3", 0.0234], ["Se", "1b", "1/3", "2/3", 0.221], ["Se", "1b", "1/3", "2/3", 0.4186], ["Se", "1b", "1/3", "2/3", 0.6158], ["Se", "1b", "1/3", "2/3", 0.8194]], "relaxed_in": "r²SCAN+rVV10", "starting_structure": "a calculated one from the Alexandria database"}, "values": {"net_doping_per_cm3": [1e+18, 1e+19, 1e+20, 1e+21], "seebeck_coefficient_microvolt_per_K": {"300 K": [382, 189, 76, 26], "600 K": [490, 297, 146, 51], "900 K": [570, 374, 202, 77]}, "seebeck_coefficient_with_scattering_by_density_of_states_microvolt_per_K": {"300 K": [353, 154, 10, 12], "600 K": [424, 227, 62, 16], "900 K": [483, 286, 112, 24]}, "seebeck_coefficient_by_axis_microvolt_per_K": {"a": {"300 K": [382, 189, 76, 26], "600 K": [490, 297, 146, 50], "900 K": [570, 374, 201, 76]}, "c": {"300 K": [null, null, null, null], "600 K": [null, null, null, null], "900 K": [null, null, null, null]}}, "conductivity_over_relaxation_time_1e18_per_ohm_m_s": {"300 K": [0.041, 0.38, 2.4, 18], "600 K": [0.03, 0.29, 2.3, 17], "900 K": [0.025, 0.24, 2.2, 16]}, "conductivity_over_relaxation_time_by_axis_1e18_per_ohm_m_s": {"a": {"300 K": [0.061, 0.57, 3.6, 26], "600 K": [0.045, 0.43, 3.5, 26], "900 K": [0.037, 0.36, 3.2, 24]}, "c": {"300 K": [null, null, null, null], "600 K": [null, null, null, null], "900 K": [null, null, null, null]}}, "fermi_level_below_the_valence_band_top_eV": {"300 K": [-0.06, 0.0, 0.13, 0.43], "600 K": [-0.18, -0.06, 0.1, 0.42], "900 K": [-0.33, -0.15, 0.06, 0.41]}, "conductivity_mass_in_electron_masses": {"300 K": [0.69, 0.74, 1.2, 1.6], "600 K": [0.94, 0.98, 1.2, 1.6], "900 K": [1.1, 1.2, 1.3, 1.7]}, "seebeck_mass_in_electron_masses": {"300 K": [0.42, 0.4, 0.56, 0.87], "600 K": [0.49, 0.5, 0.63, 0.86], "900 K": [0.6, 0.61, 0.7, 0.89]}, "highest_power_factor_over_relaxation_time_1e10_W_per_m_K2_s": {"300 K": 1.9, "600 K": 6.0, "900 K": 11}, "doping_at_that_power_factor_per_cm3": {"300 K": 3e+20, "600 K": 3e+20, "900 K": 4e+20}, "seebeck_coefficient_at_that_power_factor_microvolt_per_K": {"300 K": 54, "600 K": 95, "900 K": 118}, "with_a_coefficient_of_at_least_100_microvolt_per_K": {"highest_power_factor_over_relaxation_time_1e10_W_per_m_K2_s": {"300 K": 1.4, "600 K": 6.0}, "doping_at_that_power_factor_per_cm3": {"300 K": 1e+19, "600 K": 3e+20}, "seebeck_coefficient_at_that_power_factor_microvolt_per_K": {"300 K": 171, "600 K": 101}}, "gap_of_these_bands_eV": 2.49}, "ground_state": {"method": "r²SCAN+rVV10", "program": "dft", "energy_above_hull_meV_per_atom": 17, "magnetic_order": "none"}, "notes_on_the_results": {"notes": ["The bands are r²SCAN's, corrected by a fit to HSE06's own levels at 34 k-points. Near the edges the fit misses a point that is left out of it by about 1 meV, on average.", "The bands have a gap of 2.49 eV, against a gap of 2.10 eV in r²SCAN with spin–orbit coupling.", "The sums count the calculated bands' states within 1.2 eV of the band edges, with BoltzTraP2's limit on the Fermi function's argument (fd._FD_XMAX) set to 60. For the second set, our script finds the mean squared velocity at each energy in bins of 0.005 meV, on up to eight randomly shifted k-meshes.", "BoltzTraP2 interpolated the bands from 247 k-points that symmetry leaves distinct, and misses further points near the edges by about 1 meV. The crystal's lattice planes lie up to 34.2 Å apart, so each k-point near a band edge was put on a line of 16 across the zone, at right angles to those planes. As a check, the sums were repeated with lines of half as many, and with a Fourier series that is smoother from one line to the next, each time with other random shifts. That changes the given tables of Seebeck coefficients and conductivities by 5% or less, with a coefficient's size taken as at least 86 μV/K and at most 500. Any that it changes by over 5%, or doesn't give, is null, as is an axis's coefficient wherever its conductivity is. So is any mass or power factor that rests on one, or itself changes by over 10%, or whose best doping isn't settled. The values along an axis are null wherever it conducts under 2% as well as the best, since the fit's errors of a few meV can exceed the bands' own dispersion along it.", "The values without an axis are for grains of all orientations side by side. It can conduct under 5% as well along c as it does at best, so the coefficient there is of little use.", "The highest power factor is sought among the dopings of 10¹⁷ to 10²¹ per cm³ that give the coefficient the carriers' own sign, and leave the Fermi level within 0.5 eV of the gap. At 300 and 600 K its coefficient is under 100 μV/K in size, so the carriers' own conduction of heat would leave a poor thermoelectric."]}, "run_times": {"this_property": ["r²SCAN single point (20 atoms, 36 k-points): 20 s on 4 vCPUs (AMD EPYC).", "r²SCAN single point (20 atoms, 144 k-points): 17 s on 16 vCPUs (AMD EPYC).", "r²SCAN single point with band energies (20 atoms, 36 k-points, bands at 26 k-points): 16 s on 16 vCPUs (AMD EPYC).", "r²SCAN single point with band energies (20 atoms, 36 k-points, bands at 6 k-points): 25 s on 4 vCPUs (AMD EPYC).", "r²SCAN+SOC single point with band energies, 8 runs (20 atoms, 36 k-points): from 30 s (bands at 4 k-points) to 4.1 min (bands at 51 k-points) on 16 vCPUs, summing to 17 min.", "Gaussian-process model of a hybrid's correction to the bands, 3 runs: 1 to 2 s each on 4 vCPUs (Intel Xeon), summing to 5 s.", "HSE06+SOC single point with band energies, 5 runs (20 atoms, 16 k-points, bands at 6 k-points, light settings): 7.3 to 13 min each on 16 vCPUs (AMD EPYC), summing to 52 min.", "BoltzTraP2, band interpolation and Boltzmann transport, 3 runs (20 atoms, 42 bands): from 35 s (131 irreducible k-points) to 2.6 min (247 irreducible k-points) on 4 vCPUs (AMD EPYC), summing to 5.1 min.", "Together these used 19 vCPU-hours."]}}